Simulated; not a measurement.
{"material": "amorphous Al₃₀Ti₂₄Si₂₃Y₂₃ oxide", "family": "silicate glasses and oxynitrides", "design": {"base": "Al", "second": "Ti", "second_percent": 24, "third": "Y", "third_percent": 23, "fourth": "Si", "fourth_percent": 23, "nitrogen": 0}, "nominal_atomic_percent": {"Al": 10.97, "O": 63.44, "Si": 8.41, "Ti": 8.78, "Y": 8.41}, "method": "One cell of this glass, which learned potentials quenched from the melt and DFT then relaxed. One cell's values scatter about the glass's. Springs kept the hot anions from pairing. So fast a quench leaves more disorder than a real glass has, and the composition may really crystallise or unmix. VASP then calculated the cells in r²SCAN+rVV10 at one k-point, without spin. A cell counts as relaxed if no force is over 0.15 eV/Å. A learned potential proposes how the ions follow a strain or a field, and directions in which it slides are pinned. That can leave one cell's modulus a fifth too high. The moduli are Voigt's averages, an upper bound. Neighbours are counted within 1.32 times the cation's usual distance to its three nearest anions, and their means are over the cations. The mean bond length averages each kind of bond's median. The formation energy is from the elements' crystals and molecules, whose runs had their own cutoff and k-meshes, with no correction. The electrons' responses are plain r²SCAN's. The spectrum is of independent electrons on a finer mesh, with the empty bands raised by HSE06's shift. Tauc's line is fitted where α is 30,000 to 200,000 per cm, and no gap is given where it ends well below the cells' lowest transitions. The index is at 633 nm, from ε∞ in a finite field, with that spectrum's dispersion.", "check_against_measurements": {"summary": "Against measurements on dense films and bulk glasses of oxides and oxynitrides, this method's mean error, and its root-mean-square error in a change, were: density 1% low and 5% (45 cases); Young's modulus 18% low and 21% (29 cases); index 1% high and 3% (34 cases); dielectric constant κ 3% low and 37% (76 cases); Tauc gap 13% low and 23% (31 cases, and 1 with no value). Over amorphous materials of all sorts, they were 1% high and 2% for 50 bond lengths, and 1% high and 13% for 53 coordination numbers. No formation energy or thermal conductivity was compared.", "properties": {"density": {"bar": "met", "least_change_taken_as_resolved": "12%"}, "Young's modulus": {"bar": "missed, with an error in a change of 21% (23% among films), against a bar of 11% and 64% for predicting no change", "least_change_taken_as_resolved": "26%"}, "refractive index": {"bar": "missed, with an error in a change of 4.1% among films, against a bar of 3.5% and 19% for predicting no change", "least_change_taken_as_resolved": "7%"}, "dielectric constant κ": {"bar": "missed, with an error in a change of 37% (45% among films), against a bar of 15% and 90% for predicting no change", "least_change_taken_as_resolved": "45%"}, "Tauc gap": {"bar": "missed, with an error in a change of 23%, against a bar of 9% and 39% for predicting no change", "least_change_taken_as_resolved": "26%"}, "mean bond length": {"bar": "missed, with an error in a change of 2.7% among films, against a bar of 2% and 22% for predicting no change", "least_change_taken_as_resolved": "4%"}, "mean coordination number": {"bar": "missed, with an error in a change of 13% (15% among films), against a bar of 10% and 69% for predicting no change", "least_change_taken_as_resolved": "17%"}}}, "atoms_in_the_cell": {"Al": 12, "O": 64, "Si": 8, "Ti": 9, "Y": 8}, "density_g_per_cm3": 3.606, "youngs_modulus_gpa": 91.292, "mean_coordination": 5.054, "mean_bond_length_angstrom": 1.938, "formation_energy_ev_per_atom": -3.313, "bulk_modulus_gpa": 73.593, "shear_modulus_gpa": 35.296, "failures": [], "structure_from_the_learned_potential": {"cubic_cell_side_angstrom": 10.783, "positions_angstrom": {"Al": [[8.406, 9.008, 8.685], [10.754, 3.845, 8.233], [8.481, 3.286, 10.083], [8.352, 10.652, 6.276], [0.579, 0.827, 7.394], [3.953, 4.732, 6.476], [7.153, 2.476, 4.746], [0.071, 8.823, 6.769], [8.56, 7.97, 4.536], [1.607, 2.261, 10.037], [6.642, 7.725, 10.622], [5.3, 7.742, 3.015]], "O": [[9.481, 8.107, 7.641], [0.23, 1.19, 9.195], [6.449, 6.241, 6.758], [7.685, 9.348, 5.227], [6.727, 3.161, 10.017], [1.214, 8.423, 2.954], [7.872, 6.643, 0.486], [6.432, 9.56, 10.326], [6.757, 6.977, 3.741], [10.08, 10.768, 6.449], [8.579, 6.39, 5.361], [1.572, 8.805, 10.63], [0.275, 2.604, 6.979], [1.913, 2.294, 4.313], [1.684, 9.848, 5.014], [4.99, 4.442, 8.044], [7.688, 10.396, 7.903], [2.489, 0.629, 10.225], [2.457, 5.136, 5.358], [1.323, 7.613, 6.48], [10.372, 10.36, 3.304], [4.059, 0.334, 4.922], [2.962, 2.915, 8.932], [4.999, 1.667, 8.165], [1.739, 2.431, 1.022], [2.662, 6.252, 0.266], [6.678, 0.541, 1.43], [0.182, 6.78, 0.585], [7.292, 4.608, 2.543], [4.614, 6.261, 2.126], [6.236, 8.397, 1.588], [8.025, 2.419, 3.192], [3.606, 7.709, 3.862], [2.451, 0.015, 2.597], [10.209, 8.493, 5.09], [7.118, 0.962, 5.623], [4.325, 10.101, 1.098], [3.617, 2.936, 6.297], [8.629, 1.5, 9.884], [0.478, 5.195, 7.171], [9.383, 9.716, 9.987], [9.066, 4.217, 8.694], [5.516, 2.675, 4.18], [8.947, 7.976, 2.781], [7.269, 7.647, 8.91], [5.101, 6.898, 10.304], [5.244, 9.068, 6.448], [7.569, 3.962, 5.565], [9.555, 5.357, 2.527], [2.416, 0.821, 7.473], [4.545, 4.421, 0.283], [2.038, 5.12, 2.82], [0.649, 3.769, 9.839], [3.962, 2.09, 2.475], [10.367, 3.276, 3.22], [3.231, 6.086, 7.495], [3.703, 9.023, 8.764], [9.142, 3.482, 0.92], [4.845, 5.252, 4.939], [4.777, 1.79, 0.06], [5.233, 9.447, 3.637], [10.475, 0.409, 0.858], [1.214, 6.808, 8.95], [0.886, 9.792, 8.005]], "Si": [[4.24, 5.984, 0.564], [1.616, 6.404, 7.431], [0.45, 9.261, 4.098], [1.454, 7.193, 10.473], [3.492, 1.996, 7.649], [5.93, 9.955, 1.096], [9.872, 0.494, 10.171], [8.834, 3.763, 2.556]], "Ti": [[6.772, 5.543, 5.132], [8.059, 6.409, 2.22], [4.912, 3.451, 9.49], [3.242, 5.871, 3.844], [3.443, 0.966, 1.043], [3.085, 9.642, 3.817], [3.761, 2.019, 4.352], [5.832, 10.108, 5.242], [2.295, 9.889, 9.164]], "Y": [[0.718, 3.88, 5.106], [5.009, 7.473, 7.976], [5.991, 2.7, 1.873], [8.509, 6.14, 7.555], [6.523, 0.81, 9.453], [10.462, 8.926, 1.384], [0.581, 4.637, 1.229], [0.612, 1.388, 2.66]]}}, "structure_relaxed_by_dft": {"cubic_cell_side_angstrom": 10.773, "positions_angstrom": {"Al": [[8.385, 8.995, 8.666], [10.74, 3.828, 8.224], [8.476, 3.29, 10.077], [8.368, 10.659, 6.276], [0.596, 0.82, 7.377], [3.953, 4.752, 6.475], [7.159, 2.512, 4.759], [0.067, 8.804, 6.747], [8.54, 7.961, 4.543], [1.619, 2.242, 10.03], [6.625, 7.719, 10.614], [5.289, 7.761, 3.026]], "O": [[9.46, 8.094, 7.626], [0.261, 1.161, 9.181], [6.402, 6.236, 6.777], [7.691, 9.343, 5.252], [6.72, 3.167, 10.064], [1.034, 8.152, 2.883], [7.862, 6.637, 0.477], [6.455, 9.555, 10.323], [6.72, 6.966, 3.753], [10.089, 10.754, 6.436], [8.533, 6.392, 5.378], [1.537, 8.781, 10.642], [0.266, 2.592, 6.963], [1.942, 2.295, 4.296], [1.702, 9.725, 4.956], [4.983, 4.424, 8.05], [7.671, 10.387, 7.882], [2.501, 0.618, 10.221], [2.434, 5.168, 5.365], [1.308, 7.586, 6.441], [10.434, 10.275, 3.261], [4.108, 0.394, 4.941], [2.974, 2.9, 8.935], [5.009, 1.66, 8.125], [1.765, 2.401, 1.03], [2.622, 6.232, 0.28], [6.704, 0.545, 1.448], [0.109, 6.723, 0.521], [7.269, 4.592, 2.476], [4.565, 6.308, 2.141], [6.222, 8.383, 1.589], [8.052, 2.446, 3.224], [3.607, 7.803, 3.854], [2.475, 10.739, 2.614], [10.184, 8.473, 5.08], [7.152, 0.987, 5.611], [4.344, 10.097, 1.089], [3.61, 2.97, 6.29], [8.63, 1.514, 9.846], [0.499, 5.168, 7.171], [9.367, 9.713, 9.951], [9.054, 4.214, 8.679], [5.536, 2.737, 4.17], [8.863, 7.972, 2.782], [7.239, 7.644, 8.898], [5.075, 6.897, 10.314], [5.219, 9.043, 6.402], [7.558, 3.986, 5.597], [9.53, 5.366, 2.578], [2.417, 0.839, 7.435], [4.531, 4.422, 0.315], [2.066, 5.072, 2.832], [0.65, 3.74, 9.831], [3.984, 2.083, 2.47], [10.397, 3.28, 3.181], [3.236, 6.085, 7.496], [3.696, 9.029, 8.773], [9.15, 3.492, 0.912], [4.8, 5.302, 4.933], [4.773, 1.785, 0.044], [5.314, 9.485, 3.64], [10.449, 0.415, 0.857], [1.234, 6.833, 8.921], [0.911, 9.765, 7.972]], "Si": [[4.206, 5.988, 0.585], [1.615, 6.393, 7.41], [0.475, 9.109, 4.031], [1.412, 7.167, 10.462], [3.499, 2.004, 7.629], [5.949, 9.951, 1.107], [9.865, 0.498, 10.151], [8.841, 3.771, 2.548]], "Ti": [[6.74, 5.562, 5.15], [8.017, 6.396, 2.218], [4.905, 3.456, 9.512], [3.184, 5.939, 3.856], [3.45, 0.957, 1.049], [3.201, 9.743, 3.913], [3.788, 2.084, 4.33], [5.883, 10.119, 5.257], [2.259, 9.857, 9.194]], "Y": [[0.727, 3.878, 5.085], [4.989, 7.488, 7.988], [6.017, 2.702, 1.838], [8.47, 6.125, 7.566], [6.517, 0.818, 9.431], [10.37, 8.89, 1.361], [0.587, 4.621, 1.238], [0.611, 1.351, 2.656]]}}, "run_times": ["melt and quench on the learned potential PET-MAD-S 1.6 (with VASP's single points, to correct its pressure), 6 runs (99 to 104 atoms): 7,110 to 8,317 s each on 4 vCPUs (AMD EPYC).", "r²SCAN+rVV10 relaxation in VASP, 6 runs (99 to 104 atoms): 418 to 1,660 s each on 16 vCPUs (AMD EPYC, Intel Xeon).", "r²SCAN response to a field in VASP, 4 runs (101 to 104 atoms): 707 to 1,491 s each on 16 vCPUs (AMD EPYC, Intel Xeon).", "r²SCAN+rVV10 force constants in VASP, 4 runs (101 to 104 atoms): 458 to 748 s each on 16 vCPUs (AMD EPYC, Intel Xeon).", "r²SCAN+rVV10 elastic constants in VASP, 5 runs (99 to 104 atoms): 778 to 1,160 s each on 16 vCPUs (AMD EPYC, Intel Xeon).", "HSE06 levels in VASP, 4 runs (101 to 104 atoms): 158 to 291 s each on 16 vCPUs (AMD EPYC, Intel Xeon).", "r²SCAN optical spectrum in VASP, 4 runs (101 to 104 atoms): 319 to 998 s each on 16 vCPUs (AMD EPYC, Intel Xeon).", "r²SCAN+rVV10 elastic constants in VASP, with no result: 1,544 s on 16 vCPUs (AMD EPYC)."]}